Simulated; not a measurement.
{"formula": "Pd8GaTe2", "space_group": "C2/m", "property": "relaxed structure and formation energy", "method": {"name": "r²SCAN", "program": "our DFT code", "known_error": "On alloys and other crystals with few anions or none in our tests, it missed measured formation enthalpies by 0.05 eV per atom and volumes by 1.5% on average. Its competing phases and elements may have used any of our builds. Put on one zero, their energies agreed within 0.13 meV per atom in nine of ten, but about one magnetic run in fifty ended in another state."}, "notes": ["A learned potential took the relaxation's first steps, and DFT finished it. No distortion of lower symmetry was looked for, except any that an order of spins or orbitals brings, so the crystal may be unstable against one.", "The values with spin–orbit coupling rest on a further run, with no atom moved. All the others leave it out. In our tests on six compounds, our DFT code and VASP differed by 0.01 eV per atom on average in the coupling's effect on the formation energy.", "The hull is built from a list of measured and predicted phases of these elements, in the same method. Most of those were relaxed by a learned potential and then loosely by DFT, which in a few left the potential's cell as it was.", "In our tests the cohesive energies of 22 transition metals missed by 0.4 eV per atom on average, and a compound carries its elements' errors in proportion.", "The states at the Fermi level are averaged over about 0.1 eV.", "A label such as Pd1 counts that element's sites, in the structure's order.", "Our list of phases has no other structure of this formula, so none was compared."], "structure": {"cell": {"a": 14.261, "b": 4.259, "c": 6.613, "beta": 114.29}, "sites": [["Pd", "4i", 0.0843, 0, 0.431], ["Pd", "4i", 0.1694, 0, 0.9422], ["Pd", "4i", 0.3167, 0, 0.728], ["Pd", "4i", 0.4709, 0, 0.1805], ["Ga", "2a", 0, 0, 0], ["Te", "4i", 0.3271, 0, 0.3319]], "relaxed_in": "r²SCAN", "before_relaxation": {"source": "a calculated one from the Alexandria database", "space_group": "C2/m", "cell": {"a": 14.3, "b": 4.325, "c": 6.646, "beta": 114.49}, "sites": [["Pd", "4i", 0.085, 0, 0.4319], ["Pd", "4i", 0.1693, 0, 0.9408], ["Pd", "4i", 0.3155, 0, 0.7276], ["Pd", "4i", 0.4712, 0, 0.182], ["Ga", "2a", 0, 0, 0], ["Te", "4i", 0.327, 0, 0.3326]]}}, "values": {"formation_energy_eV_per_atom": -0.359, "energy_above_hull_meV_per_atom": 20, "cohesive_energy_eV_per_atom": 4.01, "band_gap_eV": 0.0, "states_at_fermi_level_per_eV_per_atom": 0.37, "unenhanced_sommerfeld_coefficient_mJ_per_K2_per_mol_of_atoms": 0.88, "density_g_per_cm3": 10.67, "volume_Å3_per_atom": 16.64, "magnetic_order": "none", "formation_energy_with_spin_orbit_eV_per_atom": -0.349, "band_gap_with_spin_orbit_eV": 0.0, "states_at_fermi_level_with_spin_orbit_per_eV_per_atom": 0.37, "dimensions_of_bonding": 3, "is_polar": false, "nearest_neighbours_Å": {"Pd–Ga": 2.56, "Pd–Te": 2.63}, "neighbours": {"Pd1": "1 Ga at 2.60 Å, 2 Te at 2.64 Å and 7 Pd at 2.77 to 3.09 Å", "Pd2": "1 Ga at 2.60 Å, 3 Te (1 at 2.63 and 2 at 2.81 Å) and 8 Pd at 2.80 to 3.09 Å", "Pd3": "3 Te (1 at 2.68 and 2 at 2.87 Å) and 8 Pd at 2.83 to 3.08 Å", "Pd4": "2 Ga at 2.56 Å, 1 Te at 2.63 Å and 7 Pd at 2.77 to 2.89 Å [1 more Te at 3.33 Å]", "Ga": "8 Pd (4 at 2.56 and 4 at 2.60 Å)", "Te": "9 Pd at 2.63 to 2.87 Å"}, "lowest_mixture_of_other_formulas": [{"formula": "Pd5Te", "space_group": "C2/m", "share_of_atoms": 0.374, "formation_energy_eV_per_atom": -0.208, "structure_is_by_analogy": true}, {"formula": "Pd13Ga5", "space_group": "C2/m", "share_of_atoms": 0.327, "formation_energy_eV_per_atom": -0.558, "structure_is_from": "the Materials Project"}, {"formula": "Pd3Te2", "space_group": "R32", "share_of_atoms": 0.299, "formation_energy_eV_per_atom": -0.398, "structure_is_from": "OQMD"}], "energy_above_that_mixture_meV_per_atom": 20}, "notes_on_the_results": {"notes": ["Through its 2 Te, Pd1 shares edges with 2 Pd, and corners with 12 Pd (Pd–Te–Pd 68 to 150°). Through their 3 Te, Pd2 and Pd3 each share edges with 4 Pd, and corners with 16 Pd (Pd–Te–Pd 62 to 150°). Through its 1 Te, Pd4 shares corners with 8 Pd (Pd–Te–Pd 62 to 138°). That count leaves out Ga.", "The formation energy is relative to fcc Pd (ferromagnetic in r²SCAN, unlike the real metal; the moments lower that metal by about 10 meV per Pd atom), α-Ga and trigonal Te.", "The relaxed crystal is itself among the listed phases, one from Alexandria.", "No lower state came from starting with parallel spins."]}, "run_times": {"relaxation_and_ground_state": ["The learned potential PET-MAD, first guess at the structure, which DFT may not use (11 atoms): 14 s on 4 vCPUs (AMD EPYC).", "Our DFT code, r²SCAN single point, 2 runs (11 atoms): 16 s (192 k-points, light settings) and 18 s (48 k-points, spin-polarised) on 4 vCPUs (AMD EPYC).", "Our DFT code, r²SCAN single point, 3 runs (11 atoms): from 10 s (192 k-points, spin-polarised, light settings) to 14 s (480 k-points) on 16 vCPUs, summing to 35 s.", "Our DFT code, r²SCAN relaxation (11 atoms, 225 k-points, 6 steps): 17 s on 16 vCPUs (AMD EPYC).", "Our DFT code, r²SCAN single point with band energies (11 atoms, 243 k-points, bands at 368 k-points): 19 s on 16 vCPUs (AMD EPYC).", "Our DFT code, r²SCAN single point with density of states (11 atoms, 135 k-points, 1,080-point k-mesh for the density of states): 11 s on 16 vCPUs (AMD EPYC).", "Our DFT code, r²SCAN+SOC single point with density of states (11 atoms, 135 k-points, 1,080-point k-mesh for the density of states): 53 s on 16 vCPUs (AMD EPYC).", "Together these used 39 vCPU-minutes."]}}